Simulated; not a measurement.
{"formula": "La12ScMg3", "space_group": "P4/mmm", "property": "Bader charges", "method": {"name": "r²SCAN, with Bader's analysis of the density", "program": "our DFT code", "known_error": "In our tests on over 100 crystals, our DFT code's and VASP's mean charges of an element differed by 0.01 e in the median, and by about 0.3 e at most, in perchlorates, where our DFT code's match a calculation with all the electrons."}, "notes": ["Sites are numbered by element in the order of the structure's list, and are given only where an element's atoms differ by 0.05 e or more.", "A Bader charge is not an oxidation state: in a salt it's usually smaller, and in an alloy it also counts how the atoms share the space.", "Our own script averages the atoms' charges, and gives any maximum of the density on a bond between two like atoms of a non-metal or metalloid to those atoms.", "The remaining notes are on the crystal's structure and ground state.", "r²SCAN can give a metal moments that are too large, or that the real one lacks, and can choose the wrong order."], "caution": "Some of these results are doubtful; see the notes after them.", "values": {"mean_charges_e": null}, "structure": {"cell": {"a": 5.161, "c": 20.647}, "sites": [["La", "1a", 0, 0, 0], ["La", "1b", 0, 0, 0.5], ["La", "2g", 0, 0, 0.2521], ["La", "4i", 0, 0.5, 0.125], ["La", "4i", 0, 0.5, 0.3757], ["Sc", "1c", 0.5, 0.5, 0], ["Mg", "1d", 0.5, 0.5, 0.5], ["Mg", "2h", 0.5, 0.5, 0.2515]], "relaxed_in": "r²SCAN", "starting_structure": "a calculated one from the Alexandria database"}, "ground_state": {"method": "r²SCAN", "program": "our DFT code", "energy_above_hull_meV_per_atom": 39, "magnetic_order": "antiferromagnetic"}, "notes_on_the_results": {"notes": ["A run for this analysis departs from the ground state's: a moment differs by 0.26 μB. So one of the two isn't converged, or they are in different states. For that reason its figures, which follow, don't count as the crystal's values.", "Bader charges, in e, as each element's mean: La +0.14, Sc −0.02 and Mg −0.56.", "Where an element's atoms differ, their charges by site are: La1 +0.05, La2 +0.20, La3 +0.17, La4 +0.09 and La5 +0.19.", "The atoms' regions have mean volumes, in Å³, of: La 35.7, Sc 29.6 and Mg 30.8."]}, "run_times": {"this_property": ["Our DFT code, r²SCAN single point with Bader charges, 2 runs (32 atoms, 243 k-points, spin-polarised): 4.1 to 6.6 min each on 16 vCPUs (AMD EPYC)."]}}